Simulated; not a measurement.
{"formula": "CsHoZnTe3", "space_group": "Cmcm", "property": "the gap and the moments in a hybrid functional", "method": {"name": "a hybrid functional, starting from the crystal as relaxed in r²SCAN+rVV10", "program": "dft", "settings": {"hybrid": "PBE0"}, "run_in": "PBE0", "as_run": ["The DFT code calculated the crystal as relaxed in r²SCAN+rVV10, with no atom moved, in PBE0, which has 25% exact exchange at every range, with the rest of exchange and correlation from PBE."], "in_general": "Bands and any moments are made self-consistent in the hybrid from the ground state's magnetic order, with atoms held and without spin–orbit coupling. The less a crystal screens, the more exact exchange it needs. In our tests against 125 nonmagnetic solids' measured gaps, HSE06 was mostly nearer where PBE0 gave under 5 eV, which averaged 0.5 too wide. PBE0 was nearer above. Beyond 6.5 eV both fell short. The DFT code gives the levels and the moments, and our own scripts find the band edges among them.", "caveats": ["The 4f electrons of Ho are held in the core, so these bands lack their levels, some of which may really lie inside a gap.", "Spin–orbit coupling, which is left out, may narrow this gap. In our tests on 257 tellurides, pooled over methods from PBE and r²SCAN to hybrids and G₀W₀, it took 0.2 eV off the gap in the median, and up to 0.6.", "Our PAW files hold the 4f electrons of Ho in the core, as those of a trivalent ion, so its 4f moments and levels are left out unless a method treats that shell by name."]}, "notes": ["The DFT code calculated the crystal as relaxed in r²SCAN+rVV10, with no atom moved, in PBE0, which has 25% exact exchange at every range, with the rest of exchange and correlation from PBE.", "The 4f electrons of Ho are held in the core, so these bands lack their levels, some of which may really lie inside a gap."], "values": {"band_gap_by_PBE0_in_eV": 2.72}, "structure": {"cell": {"a": 4.364, "b": 16.744, "c": 11.568}, "sites": [["Cs", "4c", 0, 0.2554, 0.25], ["Ho", "4a", 0, 0, 0], ["Zn", "4c", 0, 0.5402, 0.25], ["Te", "4c", 0, 0.9419, 0.25], ["Te", "8f", 0, 0.3775, 0.5562]], "relaxed_in": "r²SCAN+rVV10", "starting_structure": "a measured one from the Crystallography Open Database"}, "notes_on_the_results": {"notes": ["Band gap (PBE0): 2.72 eV, indirect, from Γ to the zone-boundary point k = (0, 1, 0). The least direct gap is 2.74 eV, at Γ. Spin–orbit coupling, which is left out, may narrow this gap. In our tests on 257 tellurides, pooled over methods from PBE and r²SCAN to hybrids and G₀W₀, it took 0.2 eV off the gap in the median, and up to 0.6. r²SCAN+rVV10's own gap is 1.70 eV, and direct. Here k is in the reciprocal axes of the conventional cell."]}, "run_times": {"this_calculation": ["PBE0 single point with band energies (12 atoms, 24 k-points, bands at 3 k-points): 87 s on 16 vCPUs (AMD EPYC)."]}}